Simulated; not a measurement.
{"formula": "Ni2CoGe", "space_group": "I4/mmm", "property": "magnetic moments under pressure", "method": {"name": "r²SCAN, from cells of slightly less and more volume with the shape and atoms relaxed, at 0 K", "program": "dft", "known_error": "In our tests of r²SCAN on three strongly magnetic metals, the net moment's fall with pressure was within 12% of the measured one in two of them, but three times too small in YFe₂, and in 29 crystals whose d ln m/d ln V was 1 or more, another meta-GGA found no magnetic order in half, and typically differed by a factor of two in the rest."}, "notes": ["The remaining notes are on the crystal's structure and ground state.", "r²SCAN puts the magnetic metals Cr, Fe and Co too low in energy beside many of their compounds, so one that has been made can seem unstable, most of all where that element is among its competing phases.", "r²SCAN can give a metal moments that are too large, or that the real one lacks, and can choose the wrong order."], "caution": "Some of these results are doubtful; see the notes after them.", "structure": {"cell": {"a": 3.525, "c": 14.462}, "sites": [["Ni", "4c", 0, 0.5, 0], ["Ni", "4e", 0, 0, 0.1243], ["Co", "4d", 0, 0.5, 0.25], ["Ge", "4e", 0, 0, 0.3788]], "relaxed_in": "r²SCAN", "starting_structure": "a calculated one from the Alexandria database"}, "values": {"log_moment_slope_with_log_volume": 1.14, "hydrostatic_bulk_modulus_GPa": 190}, "ground_state": {"method": "r²SCAN", "program": "dft", "energy_above_hull_meV_per_atom": 75, "magnetic_order": "ferromagnetic", "kind_of_order_is_decided_in_this_method": false}, "notes_on_the_results": {"notes": ["With 2% less and more volume (steps of 0.02 in ln V), and the shape and atoms relaxed, in the same magnetic order, the pressure changes by +4.00 and −3.61 GPa, which is a bulk modulus of 190 GPa. Each 1% of volume changes a by 0.26% and c by 0.48%.", "The integral of the spin density's size, which is 0.63 μB per atom, changes by −2.39% when squeezed and by +2.16% when stretched, so d ln m/d ln V is 1.14. The net moment changes by −0.034 and +0.023 μB per formula unit.", "Its elastic constants didn't settle whether the structure is mechanically stable, and these results are for it with its symmetry kept.", "The remaining notes are on the crystal's structure and ground state.", "Another structure of this formula, one from Alexandria in space group P4/mmm, lies 6 meV per atom below the crystal.", "The magnetic order is undecided, since the lowest states are too close to rank with confidence."]}, "run_times": {"this_property": ["r²SCAN relaxation in a fixed cell, 7 runs (8 atoms, 1,125 k-points, spin-polarised): from 13 s to 41 s (both of those: 3 steps) on 16 vCPUs, summing to 2.8 min."]}}